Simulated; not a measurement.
{"formula": "BaAuScS3", "space_group": "P2_1/m", "property": "effective masses", "method": {"name": "r²SCAN without spin–orbit coupling or phonons, as the bare bands' conductivity masses, averaged over each edge's carriers at 300 K", "program": "The DFT code and BoltzTraP2 26.3.1"}, "notes": ["A carrier's mass is the harmonic mean over directions.", "The distance to the next band is the least at one k-point, among the states within 0.1 eV of the edge.", "Spin–orbit coupling on its heavy atoms can change the masses markedly.", "The remaining notes are on the crystal's structure and ground state.", "The ground state's two gaps alone don't show whether spin–orbit coupling has inverted the bands."], "caution": "Some of these results are doubtful; see the notes after them.", "values": {"electron_mass_mₑ": 0.61, "electron_masses_by_direction_mₑ": {"along b": 0.41, "along a": 0.42, "normal to the ab plane": 13}, "electron_density_of_states_mass_mₑ": 0.99, "effective_density_of_conduction_states_at_300_K_per_cm3": 2.5e+19, "conduction_bottom_at": "Γ", "distance_to_the_next_conduction_band_eV": 0.47, "hole_mass_mₑ": 0.74, "hole_masses_by_direction_mₑ": {"along b": 0.31, "normal to the bc plane": 1.7, "along c": 4.3}, "hole_density_of_states_mass_mₑ": 1.1, "effective_density_of_valence_states_at_300_K_per_cm3": 3e+19, "valence_top_at": "Γ", "distance_to_the_next_valence_band_eV": 0.68}, "structure": {"cell": {"a": 8.078, "b": 3.964, "c": 9.141, "beta": 107.84}, "sites": [["Ba", "2e", 0.2206, 0.25, 0.2515], ["Au", "2e", 0.1189, 0.25, 0.5879], ["Sc", "2e", 0.6764, 0.25, 0.1566], ["S", "2e", 0.1093, 0.25, 0.8617], ["S", "2e", 0.5473, 0.25, 0.863], ["S", "2e", 0.7112, 0.25, 0.4526]], "relaxed_in": "r²SCAN", "starting_structure": "a calculated one from the Open Quantum Materials Database"}, "ground_state": {"method": "r²SCAN", "program": "dft", "energy_above_hull_meV_per_atom": 102, "magnetic_order": "none"}, "notes_on_the_results": {"notes": ["The gap of these bands, 0.25 eV, is well under HSE06's with spin–orbit coupling, 0.77, so their edges may be other states than the real ones, or have other shapes.", "The remaining notes are on the crystal's structure and ground state.", "In r²SCAN, a gap as narrow as this crystal's is often half the real one, or less."], "on_the_method": {"known_error": "These bands' gap is far from HSE06's, which our tests don't cover, and a light band's mass can then be off by a factor of two or more."}}, "run_times": {"this_property": ["r²SCAN single point with band energies, 6 runs (12 atoms, 80 k-points): from 8 s (bands at 59 k-points) to 16 s (bands at 320 k-points) on 16 vCPUs (AMD EPYC), summing to 75 s.", "BoltzTraP2, band interpolation and Boltzmann transport (12 atoms, 2 bands, 687 irreducible k-points): 25 s on 4 vCPUs (AMD EPYC).", "Together these used 22 vCPU-minutes."]}}